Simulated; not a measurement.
{"material": "P4/mbm Hf₃Si₂(100) on R3m KNO₃(11-20)", "family": "metals on semiconductors and insulators", "design": {"substrate": "KNO3", "film": "Hf3Si2", "fit": 1}, "method": "One abrupt interface between two stoichiometric slabs in vacuum, at 0 K, with the film strained to the substrate. Indices are on the axes of each space group's standard setting. Each crystal was relaxed beforehand in r²SCAN+rVV10 in VASP. The learned potential PET-MAD ranked its faces and endings, and with D3 chose the arrangement, and but for magnetic metals and some other magnets set the film's thinning and inner displacements and each slab's far face, which DFT holds as they are. r²SCAN+rVV10 in our DFT code (PAW, 480 eV, dipole correction) relaxed up to 6 Å on each side of the interface, and the same atoms of each slab alone, for up to three pairs of endings. The values are those of the pair with the highest work of separation less the cost of its two cuts, which is the potential's less what the bare slabs gain in DFT. Band edges are those of the unstrained bulk crystals in HSE06, plus any spin–orbit shift from r²SCAN in VASP, lined up by the atoms' potentials in each slab's middle, and followed to the interface along any field there.", "check_against_measurements": {"summary": "The barriers were compared with published measurements on 249 pairs, whatever face was measured and with a pair's two barriers related by its measured gap, and were 0.45 eV off for electrons and 0.53 for holes (root mean square), with the largest misses on wide gaps. Their differences between two substrates under one metal beat predicting none, though for electrons only narrowly without the gaps of over 5 eV, but those between two metals on one substrate didn't: they were 0.44 eV off against 0.38, though 70% of those measured at 0.2 eV or more had the right sign. The works were compared with those of 62 pairs, mostly from liquid drops on ceramics or glass and then raised by 28% (the median by which the solid metals' calculated surface energies exceed their liquids' measured surface tensions), and were 0.76 J/m² too high on average, most of all on nitrides, SiC and diamond, and their differences were worse than predicting none (1.04 against 0.54 J/m²). The dipole is unchecked. Where two metals' barriers were calculated to differ by 0.65 eV or more, the measured difference was typically a third of that, so a ranking of metals is the calculation's, and may not hold in real contacts. The 25 electron barriers that were calculated at 0.6 eV or less, with 1.5 eV or more for holes, were 0.5 eV too low on average. About a fifth of the library was added after this comparison: most of its magnets, ordered alloys and semimetals, every crystal of over 24 atoms, and those with Pr, Nd or a noble gas. Eleven electron barriers with those metals, seven of them Cr's, were then 0.77 eV off, or 0.43 without Cr on BN, which was 2.2 eV too low. Three more were stopped unfinished.", "properties": {"electron barrier": {"bar": "missed, with an error in a change of substrate of 0.63 eV, against a bar of 0.40 and 1.31 for predicting no change", "least_change_taken_as_resolved": "0.65 eV"}, "hole barrier": {"bar": "missed, with an error in a change of substrate of 0.80 eV, against a bar of 0.40 and 1.71 for predicting no change", "least_change_taken_as_resolved": "0.8 eV"}}, "failed": {"a barrier's change between two metals on one substrate": "an error of 0.44 eV, against a bar of 0.40 and 0.38 for predicting no change", "work of separation": "an error in a change of 1.04 J/m², against a bar of 0.45 and 0.54 for predicting no change"}}, "known_limit": "Against measurements of liquid metals on crystals with a gap, this method's works of separation did worse than predicting no change. They are those of ideal, clean faces, and can be many times the measured ones, above all on diamond, SiC and nitrides.", "warnings": ["Nothing tests how far the two crystals would react in time, or whether this interface could be grown. Other faces, endings or oxygen contents can give very different values."], "caution": "Some of these results are doubtful; see the notes after them.", "substrate": {"formula": "KNO3", "space_group": "R3m", "lattice_lengths_A": [5.436, 5.436, 8.236], "face": "(11-20)", "cells_in_the_ending": 1, "outer_planes_before_relaxing": "O, KNO at 1.1 Å, O at 2.2 Å, O at 2.7 Å", "on_the_relaxed_bare_face": "each element's outermost atom lies at a depth of 0.0 Å for O, 0.8 Å for K and 0.9 Å for N", "hse06_gap_eV": 5.05, "r2scan_rvv10_gap_without_spin_orbit_coupling_eV": 3.55, "spin_orbit_coupling_included": false, "bare_ionisation_energy_eV": 7.63, "bare_electron_affinity_eV": 2.57}, "film": {"formula": "Hf3Si2", "space_group": "P4/mbm", "lattice_lengths_A": [6.986, 6.986, 3.644], "face": "(100)", "cells_in_the_ending": 1, "outer_planes_before_relaxing": "Hf, Si at 0.3 Å, Hf at 1.2 Å, Si at 2.1 Å", "on_the_relaxed_bare_face": "each element's outermost atom lies at a depth of 0.0 Å for Hf and 0.2 Å for Si", "note": "The lattice lengths are the unstrained crystal's, and the bare levels the strained film's.", "bare_work_function_eV": 3.91}, "fit": "4 cells of Hf₃Si₂(100) on 4 of KNO₃(11-20), with [010] along [2-201], in 103.4 Å² and 220 atoms; the film is strained by +3.7% and −2.1% in the plane and −0.5% along its normal", "values": {"electron_barrier_eV": 1.47, "hole_barrier_eV": 3.58, "work_of_separation_J_per_m2": 3.73, "shortest_distance_across_A": 1.8, "interface_dipole_eV": -0.13}, "standard_errors": {"work_of_separation_J_per_m2": 0.1, "electron_barrier_eV": 0.43, "hole_barrier_eV": 0.43, "interface_dipole_eV": 0.16, "shortest_distance_across_A": 0.1}, "definitions": {"electron_barrier_eV": "The substrate's conduction edge less the Fermi level.", "hole_barrier_eV": "The Fermi level less the substrate's valence edge.", "work_of_separation_J_per_m2": "The energy to part the interface into two relaxed slabs, with the film still strained.", "shortest_distance_across_A": "The shortest distance between an atom of the substrate and one of the film.", "interface_dipole_eV": "How far joining raises the film's levels against the substrate's, from where a common vacuum level puts them.", "standard_errors": "Rough allowances for tied endings, a field in a slab, charge in r²SCAN's bands or a semimetal's gap on the k-mesh. They aren't statistical, and leave out the method's own error."}, "search": ["the learned potential PET-MAD, with D3's dispersion, relaxed 48 placings of 3 pairs of endings, and has a work of separation of 2.54 J/m² for this one", "KNO₃ ends, before relaxing and in one cell of its face, in O, KNO at 1.1 Å, O at 2.2 Å, O at 2.7 Å", "Hf₃Si₂ ends, before relaxing and in one cell of its face, in Hf, Si at 0.3 Å, Hf at 1.2 Å, Si at 2.1 Å"], "other_endings": ["in the same DFT with Hf₃Si₂ ending in Hf, Si at 0.9 Å, Hf at 1.2 Å, Hf at 2.3 Å, which ranks 0.07 J/m² behind: electron barrier 0.60 eV, hole barrier 4.45 eV, dipole +0.18 eV and work of separation 3.52 J/m², with a bare work function of 3.35 eV for Hf₃Si₂ and Hf–O nearest across (its joined cell's furthest atom, of O, moved 4.45 Å; less sure, for a rearranged joined cell and the start of a reaction or of mixing)", "another pair of endings ties with the first, in this ranking or in the potential's alone, so its values could have come first"], "bonding": "shortest distance across 1.80 Å (Hf–O, the film's atom first); contacts within 1.17 times their covalent radii and 0.7 Å of both atoms' shortest: Hf–O 14.5 per nm² at 1.80–2.25 Å, Hf–N 1.0 per nm² at 2.21 Å, Si–K 1.9 per nm² at 3.55–3.58 Å", "structure": {"cell_A": [[-2.917, 6.199, 0.0], [-13.762, -6.199, 0.0], [0.0, 0.0, 46.08]], "symbols": "O K N O O O K N O O O K N O O O K N O O O K N O O O K N O O O K N O O O K N O O O K N O O O K N O O O K N O O O K N O O O K N O O O K N O O O K N O O O K N O O O K N O O O K N O O O K N O O O K N O O O K N O O O K N O O O K N O O O K N O O O K N O O O K N O O O K N O O O K N O O Hf Si Hf Si Hf Hf Si Hf Si Hf Hf Si Hf Si Hf Hf Si Hf Si Hf Hf Si Hf Si Hf Hf Si Hf Si Hf Hf Si Hf Si Hf Hf Si Hf Si Hf Hf Si Hf Si Hf Hf Si Hf Si Hf Hf Si Hf Si Hf Hf Si Hf Si Hf Hf Si Hf Si Hf Hf Si Hf Si Hf Hf Si Hf Si Hf Hf Si Hf Si Hf", "substrate_atoms": 140, "positions_from_the_learned_potential_A": [[-6.31, -1.62, 6.62], [-4.22, 0.01, 7.49], [-6.33, -2.46, 7.55], [-8.55, 2.7, 7.48], [-7.03, -2.25, 8.57], [-10.56, 0.82, 9.14], [-7.77, 3.03, 10.22], [-10.09, 0.39, 10.21], [-4.96, -0.42, 10.2], [-10.55, 0.8, 11.3], [-7.0, -2.28, 11.88], [-4.23, -0.07, 12.97], [-6.53, -2.7, 12.97], [-8.49, 2.68, 12.97], [-7.0, -2.28, 14.06], [-10.54, 0.82, 14.59], [-7.77, 3.03, 15.69], [-10.08, 0.4, 15.69], [-4.95, -0.42, 15.69], [-10.54, 0.82, 16.78], [-7.0, -2.28, 17.31], [-4.23, -0.07, 18.4], [-6.53, -2.7, 18.4], [-8.49, 2.68, 18.4], [-7.0, -2.28, 19.5], [-10.43, 0.81, 20.2], [-7.74, 2.89, 21.06], [-9.98, 0.48, 21.3], [-4.87, -0.61, 21.19], [-10.24, 1.15, 22.34], [-8.04, 3.69, 24.11], [-3.99, -0.12, 23.87], [-7.75, 2.51, 24.1], [-7.04, 2.12, 25.13], [-9.4, 1.34, 26.38], [-5.06, 4.58, 6.62], [-0.05, 0.01, 7.49], [-5.08, 3.73, 7.55], [-4.38, 2.7, 7.48], [-5.78, 3.95, 8.57], [-6.39, 0.82, 9.14], [-3.6, 3.03, 10.22], [-5.92, 0.39, 10.21], [-3.71, 5.78, 10.2], [-6.38, 0.8, 11.3], [-5.75, 3.92, 11.88], [-2.98, 6.13, 12.97], [-5.28, 3.5, 12.97], [-4.32, 2.68, 12.97], [-5.75, 3.92, 14.06], [-6.37, 0.82, 14.59], [-3.6, 3.03, 15.69], [-5.91, 0.4, 15.69], [-3.7, 5.78, 15.69], [-6.37, 0.82, 16.78], [-5.75, 3.92, 17.31], [-2.98, 6.13, 18.4], [-5.28, 3.5, 18.4], [-4.32, 2.68, 18.4], [-5.75, 3.92, 19.5], [-6.27, 0.71, 20.17], [-3.53, 3.09, 21.0], [-5.8, 0.25, 21.23], [-3.69, 5.8, 21.26], [-6.2, 0.66, 22.34], [-4.74, 4.04, 23.68], [-0.07, 0.09, 23.96], [-4.39, 2.87, 23.71], [-3.63, 2.55, 24.76], [-4.54, 4.38, 26.76], [-14.65, -1.62, 6.62], [-12.56, 0.01, 7.49], [-14.67, -2.46, 7.55], [-13.98, -3.5, 7.48], [-15.37, -2.25, 8.57], [-2.22, 0.82, 9.14], [-13.19, -3.17, 10.22], [-1.75, 0.39, 10.21], [-13.3, -0.42, 10.2], [-2.21, 0.8, 11.3], [-15.34, -2.28, 11.88], [-12.57, -0.07, 12.97], [-14.87, -2.7, 12.97], [-13.92, -3.52, 12.97], [-15.34, -2.28, 14.06], [-2.2, 0.82, 14.59], [-13.2, -3.17, 15.69], [-1.74, 0.4, 15.69], [-13.29, -0.42, 15.69], [-2.2, 0.82, 16.78], [-15.34, -2.28, 17.31], [-12.57, -0.07, 18.4], [-14.87, -2.7, 18.4], [-13.92, -3.52, 18.4], [-15.34, -2.28, 19.5], [-2.17, 0.82, 20.13], [-13.21, -2.96, 21.06], [-1.71, 0.44, 21.22], [-13.23, 0.0, 21.33], [-2.14, 0.94, 22.29], [-15.21, -2.0, 22.9], [-12.72, 0.9, 23.99], [-14.52, -2.36, 23.85], [-13.89, -3.42, 23.89], [-14.43, -1.54, 24.87], [-10.48, -1.62, 6.62], [-8.39, 0.01, 7.49], [-10.5, -2.46, 7.55], [-9.81, -3.5, 7.48], [-11.2, -2.25, 8.57], [-14.73, 0.82, 9.14], [-9.02, -3.17, 10.22], [-14.26, 0.39, 10.21], [-9.13, -0.42, 10.2], [-14.72, 0.8, 11.3], [-11.17, -2.28, 11.88], [-8.4, -0.07, 12.97], [-10.7, -2.7, 12.97], [-9.75, -3.52, 12.97], [-11.17, -2.28, 14.06], [-14.71, 0.82, 14.59], [-9.03, -3.17, 15.69], [-14.25, 0.4, 15.69], [-9.12, -0.42, 15.69], [-14.71, 0.82, 16.78], [-11.17, -2.28, 17.31], [-8.4, -0.07, 18.4], [-10.7, -2.7, 18.4], [-9.75, -3.52, 18.4], [-11.17, -2.28, 19.5], [-11.89, -5.31, 20.14], [-9.04, -3.2, 20.98], [-14.29, 0.67, 21.24], [-9.21, -0.51, 21.4], [-11.88, -5.03, 22.29], [-11.74, -1.68, 23.12], [-8.12, -0.27, 23.86], [-10.77, -1.7, 23.87], [-9.83, -2.52, 23.78], [-10.68, -0.77, 24.77], [-9.16, -3.51, 39.46], [-9.55, 1.7, 39.26], [-8.41, -0.67, 38.5], [-7.33, -3.0, 37.53], [-11.1, 0.58, 37.2], [-9.63, -2.52, 36.19], [-8.77, 0.08, 35.84], [-9.87, 2.41, 34.95], [-8.05, -1.45, 34.12], [-10.64, -0.38, 33.78], [-9.18, -3.48, 32.71], [-9.5, 1.65, 32.37], [-8.4, -0.69, 31.55], [-7.32, -3.02, 30.66], [-11.09, 0.56, 30.29], [-9.66, -2.54, 29.3], [-8.76, 0.04, 29.04], [-9.98, 2.41, 27.98], [-8.02, -1.4, 27.28], [-10.53, -0.42, 26.91], [-12.6, -5.06, 39.46], [-13.0, 0.15, 39.26], [-11.85, -2.22, 38.5], [-10.77, -4.55, 37.53], [-14.54, -0.97, 37.2], [-13.07, -4.07, 36.19], [-12.21, -1.47, 35.84], [-13.31, 0.86, 34.95], [-11.49, -3.0, 34.12], [-14.08, -1.93, 33.78], [-12.62, -5.03, 32.71], [-12.95, 0.1, 32.37], [-11.86, -2.24, 31.52], [-10.76, -4.58, 30.66], [-14.53, -0.98, 30.27], [-13.06, -4.09, 29.29], [-12.21, -1.47, 28.91], [-13.24, 0.9, 28.03], [-11.54, -3.01, 27.22], [-14.06, -1.93, 26.95], [-2.28, -0.41, 39.46], [-2.67, 4.8, 39.26], [-1.53, 2.43, 38.5], [-0.45, 0.1, 37.53], [-4.22, 3.68, 37.2], [-2.75, 0.58, 36.19], [-1.89, 3.18, 35.84], [-2.99, 5.51, 34.95], [-1.17, 1.65, 34.12], [-3.76, 2.72, 33.78], [-2.3, -0.38, 32.71], [-2.62, 4.75, 32.37], [-1.51, 2.42, 31.52], [-0.43, 0.07, 30.65], [-4.19, 3.65, 30.37], [-2.76, 0.59, 29.34], [-1.92, 3.19, 28.91], [-3.19, 5.42, 27.96], [-1.1, 1.69, 27.25], [-3.63, 2.53, 26.83], [-5.72, -1.96, 39.46], [-6.11, 3.25, 39.26], [-4.97, 0.88, 38.5], [-3.89, -1.45, 37.53], [-7.66, 2.13, 37.2], [-6.19, -0.97, 36.19], [-5.33, 1.63, 35.84], [-6.43, 3.96, 34.95], [-4.61, 0.1, 34.12], [-7.2, 1.17, 33.78], [-5.74, -1.93, 32.71], [-6.06, 3.2, 32.37], [-4.99, 0.86, 31.52], [-3.86, -1.47, 30.64], [-7.66, 2.15, 30.24], [-6.17, -0.97, 29.3], [-5.33, 1.68, 28.91], [-6.21, 4.1, 27.93], [-4.72, 0.1, 27.24], [-7.3, 1.21, 27.0]], "relaxed_positions_A": [[-6.31, -1.62, 6.62], [-4.22, 0.01, 7.49], [-6.33, -2.46, 7.55], [-8.55, 2.7, 7.48], [-7.03, -2.25, 8.57], [-10.56, 0.82, 9.14], [-7.77, 3.03, 10.22], [-10.09, 0.39, 10.21], [-4.96, -0.42, 10.2], [-10.55, 0.8, 11.3], [-7.0, -2.28, 11.88], [-4.23, -0.07, 12.97], [-6.53, -2.7, 12.97], [-8.49, 2.68, 12.97], [-7.0, -2.28, 14.06], [-10.54, 0.82, 14.59], [-7.77, 3.03, 15.69], [-10.08, 0.4, 15.69], [-4.95, -0.42, 15.69], [-10.54, 0.82, 16.78], [-7.0, -2.28, 17.31], [-4.23, -0.07, 18.4], [-6.53, -2.7, 18.4], [-8.49, 2.68, 18.4], [-7.0, -2.28, 19.5], [-10.8, 1.07, 20.01], [-7.57, 3.11, 21.22], [-10.3, 0.69, 21.09], [-4.81, -0.33, 21.03], [-10.68, 1.22, 22.17], [-7.53, 2.78, 23.9], [-4.4, -0.75, 23.72], [-6.49, 1.96, 23.67], [-5.23, 1.81, 26.31], [-8.48, 0.55, 26.35], [-5.06, 4.58, 6.62], [-0.05, 0.01, 7.49], [-5.08, 3.73, 7.55], [-4.38, 2.7, 7.48], [-5.78, 3.95, 8.57], [-6.39, 0.82, 9.14], [-3.6, 3.03, 10.22], [-5.92, 0.39, 10.21], [-3.71, 5.78, 10.2], [-6.38, 0.8, 11.3], [-5.75, 3.92, 11.88], [-2.98, 6.13, 12.97], [-5.28, 3.5, 12.97], [-4.32, 2.68, 12.97], [-5.75, 3.92, 14.06], [-6.37, 0.82, 14.59], [-3.6, 3.03, 15.69], [-5.91, 0.4, 15.69], [-3.7, 5.78, 15.69], [-6.37, 0.82, 16.78], [-5.75, 3.92, 17.31], [-2.98, 6.13, 18.4], [-5.28, 3.5, 18.4], [-4.32, 2.68, 18.4], [-5.75, 3.92, 19.5], [-6.63, 0.66, 20.41], [-3.56, 2.78, 21.22], [-6.05, -0.17, 21.15], [-3.51, 5.61, 21.09], [-6.68, -0.85, 21.99], [-5.39, 3.76, 22.93], [-0.75, -0.73, 23.98], [-5.42, 2.44, 23.18], [-2.65, 1.04, 24.58], [-3.41, 3.61, 26.66], [-14.65, -1.62, 6.62], [-12.56, 0.01, 7.49], [-14.67, -2.46, 7.55], [-13.98, -3.5, 7.48], [-15.37, -2.25, 8.57], [-2.22, 0.82, 9.14], [-13.19, -3.17, 10.22], [-1.75, 0.39, 10.21], [-13.3, -0.42, 10.2], [-2.21, 0.8, 11.3], [-15.34, -2.28, 11.88], [-12.57, -0.07, 12.97], [-14.87, -2.7, 12.97], [-13.92, -3.52, 12.97], [-15.34, -2.28, 14.06], [-2.2, 0.82, 14.59], [-13.2, -3.17, 15.69], [-1.74, 0.4, 15.69], [-13.29, -0.42, 15.69], [-2.2, 0.82, 16.78], [-15.34, -2.28, 17.31], [-12.57, -0.07, 18.4], [-14.87, -2.7, 18.4], [-13.92, -3.52, 18.4], [-15.34, -2.28, 19.5], [-2.05, 0.68, 20.06], [-13.26, -2.97, 21.3], [-1.31, 0.44, 21.05], [-13.34, -0.3, 21.18], [-1.28, 1.26, 22.0], [-14.81, -2.27, 23.78], [-12.76, 0.38, 23.93], [-14.19, -2.76, 24.72], [-12.94, -3.14, 24.48], [-14.05, -1.1, 26.79], [-10.48, -1.62, 6.62], [-8.39, 0.01, 7.49], [-10.5, -2.46, 7.55], [-9.81, -3.5, 7.48], [-11.2, -2.25, 8.57], [-14.73, 0.82, 9.14], [-9.02, -3.17, 10.22], [-14.26, 0.39, 10.21], [-9.13, -0.42, 10.2], [-14.72, 0.8, 11.3], [-11.17, -2.28, 11.88], [-8.4, -0.07, 12.97], [-10.7, -2.7, 12.97], [-9.75, -3.52, 12.97], [-11.17, -2.28, 14.06], [-14.71, 0.82, 14.59], [-9.03, -3.17, 15.69], [-14.25, 0.4, 15.69], [-9.12, -0.42, 15.69], [-14.71, 0.82, 16.78], [-11.17, -2.28, 17.31], [-8.4, -0.07, 18.4], [-10.7, -2.7, 18.4], [-9.75, -3.52, 18.4], [-11.17, -2.28, 19.5], [-11.81, -5.31, 20.0], [-9.08, -2.85, 21.13], [-14.16, 0.65, 21.09], [-9.4, -0.18, 21.1], [-11.46, -4.81, 22.08], [-11.11, -1.73, 22.86], [-8.53, 0.42, 23.64], [-10.39, -1.93, 23.85], [-9.58, -2.86, 23.96], [-10.51, -1.07, 24.84], [-8.31, -4.37, 39.43], [-8.7, 0.84, 39.24], [-7.55, -1.54, 38.47], [-6.47, -3.86, 37.51], [-10.25, -0.28, 37.18], [-8.78, -3.39, 36.17], [-7.92, -0.79, 35.82], [-9.02, 1.54, 34.93], [-7.19, -2.32, 34.09], [-9.78, -1.25, 33.75], [-8.32, -4.35, 32.68], [-8.65, 0.78, 32.35], [-7.56, -1.55, 31.52], [-6.49, -3.89, 30.62], [-10.27, -0.3, 30.23], [-8.84, -3.41, 29.24], [-7.92, -0.84, 29.0], [-9.13, 1.55, 27.99], [-7.25, -2.28, 27.2], [-9.72, -1.24, 26.88], [-11.75, -5.92, 39.43], [-12.14, -0.71, 39.24], [-10.99, -3.09, 38.47], [-9.91, -5.41, 37.51], [-13.69, -1.83, 37.18], [-12.22, -4.94, 36.17], [-11.36, -2.34, 35.82], [-12.46, -0.01, 34.93], [-10.63, -3.87, 34.09], [-13.22, -2.8, 33.75], [-11.77, -5.9, 32.68], [-12.09, -0.77, 32.35], [-11.02, -3.1, 31.49], [-9.93, -5.45, 30.61], [-13.66, -1.87, 30.34], [-12.25, -4.89, 29.25], [-11.39, -2.32, 28.84], [-12.69, -0.11, 27.94], [-10.58, -3.84, 27.15], [-13.15, -2.99, 26.66], [-1.43, -1.27, 39.43], [-1.82, 3.94, 39.24], [-0.67, 1.56, 38.47], [0.41, -0.76, 37.51], [-3.36, 2.81, 37.18], [-1.9, -0.29, 36.17], [-1.04, 2.31, 35.82], [-2.13, 4.64, 34.93], [-0.31, 0.78, 34.09], [-2.9, 1.85, 33.75], [-1.44, -1.25, 32.68], [-1.77, 3.88, 32.35], [-0.66, 1.55, 31.48], [0.42, -0.79, 30.59], [-3.32, 2.78, 30.32], [-1.9, -0.2, 29.25], [-1.02, 2.36, 28.85], [-2.1, 4.62, 27.81], [-0.37, 0.8, 27.19], [-3.02, 1.53, 26.28], [-4.87, -2.82, 39.43], [-5.26, 2.39, 39.24], [-4.11, 0.01, 38.47], [-3.03, -2.31, 37.51], [-6.81, 1.26, 37.18], [-5.34, -1.84, 36.17], [-4.48, 0.76, 35.82], [-5.58, 3.09, 34.93], [-3.75, -0.77, 34.09], [-6.34, 0.3, 33.75], [-4.88, -2.8, 32.68], [-5.21, 2.33, 32.35], [-4.11, -0.0, 31.51], [-2.99, -2.33, 30.58], [-6.8, 1.29, 30.18], [-5.34, -1.86, 29.26], [-4.47, 0.73, 28.98], [-5.2, 3.23, 27.75], [-3.89, -0.88, 27.23], [-6.47, 0.34, 26.91]], "largest_force_eV_per_A": 0.306}, "notes_on_the_results": {"warnings": ["The joined cell has rearranged, moving an atom of O in KNO₃ by 4.2 Å, and another search could end elsewhere.", "The crystals have begun to react or mix, and the values include that. These atoms have lost at least half of their shortest bonds to their own crystal, and are bonded to the other: 5 O of KNO₃ (from N to Hf).", "The calculated cell of KNO₃ differs in shape from its measured one by over 5%, so the fit and the strains may not be the real crystal's.", "Relaxation hadn't settled in the joined cell (0.31 eV/Å)."]}, "run_times": ["structure search with the learned potential PET-MAD and D3 (220 atoms): 892 s on 16 vCPUs (AMD EPYC).", "r²SCAN+rVV10 potentials and edges of a bulk crystal in our DFT code (5 atoms): 4 s on 16 vCPUs (AMD EPYC).", "HSE06 band edges of a bulk crystal in our DFT code (5 atoms): 14 s on 16 vCPUs (AMD EPYC).", "r²SCAN+rVV10 relaxation of a slab in our DFT code, 8 runs (80 to 220 atoms): 120 to 3,711 s each on 16 vCPUs (AMD EPYC, Intel Xeon).", "r²SCAN+rVV10 single point of a slab in our DFT code, 2 runs (220 atoms): 262 to 388 s each on 60 vCPUs (AMD EPYC, Intel Xeon).", "r²SCAN+rVV10 single point of a slab in our DFT code, 3 runs (80 to 140 atoms): 110 to 139 s each on 16 vCPUs (AMD EPYC)."]}